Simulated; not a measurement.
{"formula": "SiSe2", "space_group": "Ibam", "property": "the gap and the moments in a hybrid functional", "method": {"name": "a hybrid functional, starting from the crystal as relaxed in r²SCAN+rVV10", "program": "dft", "settings": {"hybrid": "B3LYP"}, "run_in": "B3LYP", "as_run": ["The DFT code calculated the crystal as relaxed in r²SCAN+rVV10, with no atom moved, in B3LYP, which has 20% exact exchange at every range, with parameters fitted to molecules."], "in_general": "Bands and any moments are made self-consistent in the hybrid from the ground state's magnetic order, with atoms held and without spin–orbit coupling. The less a crystal screens, the more exact exchange it needs. In our tests against 125 nonmagnetic solids' measured gaps, HSE06 was mostly nearer where PBE0 gave under 5 eV, which averaged 0.5 too wide. PBE0 was nearer above. Beyond 6.5 eV both fell short. The DFT code gives the levels and the moments, and our own scripts find the band edges among them."}, "notes": ["The DFT code calculated the crystal as relaxed in r²SCAN+rVV10, with no atom moved, in B3LYP, which has 20% exact exchange at every range, with parameters fitted to molecules."], "structure": {"cell": {"a": 5.999, "b": 9.57, "c": 5.849}, "sites": [["Si", "4a", 0, 0, 0.25], ["Se", "8j", 0.2146, 0.1244, 0]], "relaxed_in": "r²SCAN+rVV10", "starting_structure": "a measured one from the Crystallography Open Database"}, "values": {"band_gap_by_B3LYP_in_eV": 2.98}, "notes_on_the_results": {"notes": ["Band gap (B3LYP): 2.98 eV, indirect, from a point near k = (0.6, 0, 0) to the zone-boundary point k = (0, 1, 0). The least direct gap is 3.20 eV, at the zone-boundary point k = (0, 1, 0). r²SCAN+rVV10's own gap is 2.01 eV, and its least direct gap is 2.22 eV. Here k is in the reciprocal axes of the conventional cell."]}, "run_times": {"this_calculation": ["B3LYP single point with band energies (6 atoms, 4×4×4 k-mesh, bands at 2 k-points): 17 s on 16 vCPUs (AMD EPYC)."]}}